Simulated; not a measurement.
{"formula": "MnNb3S6", "space_group": "P6_322", "property": "surface energy and work function", "of": {"face": "(0 0 0 1)", "terminations": ["Mn, with 3 S at 1.58 Å beneath it as cut", "3 S, with 3 Nb at 1.56 Å beneath it as cut"]}, "method": {"name": "r²SCAN on a slab", "program": "dft", "known_error": "In our r²SCAN tests on four faces of Fe and Ni, work functions were 0.25 to 1.0 eV too low, and Fe's mean surface energy matched measurement; other magnets' are untested."}, "notes": ["The slab was started in the crystal's magnetic order, and no other was tried at the face.", "The surface stress is rough: in our test on one face of a metal, it went from 0.8 to 1.9 N/m with the mesh and the thickness.", "The moments are sizes, for each element's outermost atoms, however deep those lie. Each is within a sphere whose radius is about 0.4 of its atom's shortest bond, so a change in that bond at the face changes the value by that alone.", "The cut breaks 10.2 Mn–S (2.51 Å) and 3.4 Mn–Nb (3.16 Å) bonds per nm², for the two new faces together.", "The slab's two sides differ, so its energy and stress are their means, and any pair of numbers is in the order of the terminations.", "The slab is bare and stoichiometric. A learned potential (PET-OMat) chose its cut and starting positions, from which r²SCAN relaxed it, with its middle held. A reconstruction may have been missed, and no other thickness was tried.", "The remaining notes are on the crystal's structure and ground state.", "Without a U, r²SCAN can turn an insulating sulfide or selenide with moments into a metal, as r²SCAN did GaV₄S₈ in our tests, though most such metals had no gap in HSE06 either.", "r²SCAN can give a metal moments that are too large, or that the real one lacks, and can choose the wrong order."], "values": {"mean_surface_energy_J_per_m2": 0.7, "work_function_eV": [3.14, 6.1], "mean_tensile_surface_stress_averaged_over_directions_N_per_m": 0.0, "outer_atoms_move_out_from_slab_middle_A": [{"Mn": -0.29}, {"S": -0.01}], "moment_within_spheres_of_topmost_atoms_μB": [{"Mn": 4.05}, {"Mn": 4.14}], "their_moment_within_spheres_in_the_crystal_μB": [{"Mn": 4.13}, {"Mn": 4.13}]}, "structure": {"cell": {"a": 5.822, "c": 12.567}, "sites": [["Mn", "2c", "1/3", "2/3", 0.25], ["Nb", "2a", 0, 0, 0], ["Nb", "4f", "1/3", "2/3", 0.5014], ["S", "12i", 0.0015, 0.3325, 0.6239]], "relaxed_in": "r²SCAN", "starting_structure": "a calculated one from the Materials Project", "slab": {"atoms": 20, "thickness_A": 12.6, "surface_cell": {"a": 5.82, "b": 5.82, "gamma": 120.0}}}, "ground_state": {"method": "r²SCAN", "program": "dft", "energy_above_hull_meV_per_atom": 0, "magnetic_order": "ferromagnetic"}, "notes_on_the_results": {"notes": ["Another cut of this face gives 0.61 J/m²."]}, "run_times": {"this_property": ["The learned potential PET-OMat, first guess at the structure, which DFT may not use (20 atoms): 9 s on 4 vCPUs (AMD EPYC).", "The learned potential PET-OMat, screening and relaxations of candidate slabs, 4 runs: from 35 s (at most 96 atoms, 1 face) to 3.7 min (at most 96 atoms, 8 faces) on 16 vCPUs (AMD EPYC), summing to 8.3 min.", "r²SCAN relaxation in a fixed cell, 6 runs (spin-polarised, cell with vacuum): from 35 s (20 atoms, 49 k-points, 4 steps) to 15 min (60 atoms, 21 k-points, 13 steps) on 16 vCPUs (AMD EPYC), summing to 32 min.", "r²SCAN single point, 10 runs (spin-polarised): from 39 s (20 atoms, 600 k-points) to 5.6 min (60 atoms, 40 k-points, cell with vacuum) on 16 vCPUs (AMD EPYC), summing to 34 min.", "Together these used 20 vCPU-hours.", "These runs were for 6 cuts of its faces together."]}}